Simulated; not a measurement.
{"formula": "La3Fe2C6", "space_group": "P2_1/m", "property": "orbital make-up of the electronic states", "method": {"name": "r²SCAN, with Löwdin's projections of the states", "program": "our DFT code", "known_error": "In our tests on 61 crystals, our DFT code and VASP agreed within 0.05 eV on a centre and 1 point on a share nine times in ten, but another choice of orbitals often changes a share by 10 to 60% of itself, and typically moves a centre by 0.1 eV, or by 0.3 for an early metal's d and 0.7 for a metal's p."}, "notes": ["Our DFT code projects the states on free atoms' orbitals, made orthogonal by Löwdin's method, and our own script averages over energy, so counts and shares are approximate.", "A shell's centre is the mean energy of the middle 80% of its filled states, over all its element's atoms, and its marks are the means around their 10% and 90% points. Its count includes its share of the bonds, so a formally empty shell has one too.", "Energies are from the Fermi level, and states are counted down to −12 eV, or −17 for La 5d and C 2p. A shell may have gaps between its marks, so its centre is a mean and needn't be a level. Weight in a distant band can pull a mark far out, and the centre too.", "Densities of states are of both spins, and are converged to about 5%, except beside narrow peaks and in dips. Those at the Fermi level are averaged over about 0.1 eV, so beside a steep edge they take in its tail.", "The rest of the states lies in shells that aren't named, such as most elements' outer s, or in no orbital, as between the atoms. Most metals' empty p shells aren't projected on, so their neighbours' counts and shares take in part of that weight.", "The d shell of La is wide enough to take in part of the neighbours' states, so its weight in the filled states and at the Fermi level can be too high.", "The f shell of La is empty in the free atom, so its count is mixed in from other states, and its weight in the filled states and at the Fermi level depends much on the projection.", "The remaining notes are on the crystal's structure and ground state.", "r²SCAN puts the magnetic metals Cr, Fe and Co too low in energy beside many of their compounds, so one that has been made can seem unstable, most of all where that element is among its competing phases.", "r²SCAN can give a metal moments that are too large, or that the real one lacks, and can choose the wrong order."], "caution": "The crystal's structure or ground state is in some doubt; see the notes after the results.", "structure": {"cell": {"a": 8.216, "b": 5.305, "c": 8.54, "beta": 117.49}, "sites": [["La", "2e", 0.0599, 0.25, 0.3856], ["La", "2e", 0.3078, 0.25, 0.9184], ["La", "2e", 0.6291, 0.25, 0.6948], ["Fe", "2a", 0, 0, 0], ["Fe", "2e", 0.6446, 0.25, 0.3139], ["C", "2e", 0.2191, 0.25, 0.1769], ["C", "2e", 0.4037, 0.25, 0.2615], ["C", "2e", 0.7102, 0.25, 0.1398], ["C", "2e", 0.8002, 0.25, 0.0419], ["C", "2e", 0.8275, 0.25, 0.5319], ["C", "2e", 0.9693, 0.25, 0.694]], "relaxed_in": "r²SCAN", "starting_structure": "a guess, made by putting other elements into a known structure and scaling its cell"}, "values": {"filled_shells": {"La 5d": {"electrons_per_atom": 1.9, "centre_eV": -3.53, "lower_mark_eV": -9.3, "upper_mark_eV": -0.9}, "La 4f": {"electrons_per_atom": 0.2, "centre_eV": -2.38, "lower_mark_eV": -6.2, "upper_mark_eV": -0.4}, "Fe 3d": {"electrons_per_atom": 6.6, "centre_eV": -2.69, "lower_mark_eV": -5.7, "upper_mark_eV": -0.9}, "C 2p": {"electrons_per_atom": 3.1, "centre_eV": -4.87, "lower_mark_eV": -9.5, "upper_mark_eV": -1.7}}, "states_at_the_fermi_level_per_eV_per_atom": 0.27, "mean_states_per_eV_per_atom_in_ranges_from_the_fermi_level": {"−1.5 to 0 eV": 0.41, "−0.3 to 0 eV": 0.22, "0 to 0.3 eV": 0.28, "0 to 1.5 eV": 0.57}, "shares_at_the_fermi_level_percent": {"Fe 3d": 53, "La 5d": 19, "C 2p": 15, "La 4f": 7, "the rest": 7}, "states_at_the_fermi_level_per_eV_per_atom_of_its_element": {"La 5d": 0.19, "La 4f": 0.067, "Fe 3d": 0.79, "C 2p": 0.077}}, "ground_state": {"method": "r²SCAN", "program": "our DFT code", "energy_above_hull_meV_per_atom": 48, "magnetic_order": "ferromagnetic", "kind_of_order_is_decided_in_this_method": false}, "notes_on_the_results": {"notes": ["Within 1.5 eV of the Fermi level the density of states, per eV and atom and averaged over about 0.1 eV, is highest (0.97) at the upper end of that range. Within 1.5 eV of the Fermi level it is lowest (0.21) at −0.20 eV.", "The remaining notes are on the crystal's structure and ground state.", "The crystal's relaxation began in space group P6_3/m with 22 atoms in the primitive cell, and didn't keep that symmetry.", "The magnetic order is undecided, since an order that lay near or below parallel spins in rougher runs has no final run on this structure."]}, "run_times": {"this_property": ["Our DFT code, r²SCAN single point with density of states (44 atoms, 105 k-points, 520-point k-mesh for the density of states, spin-polarised): 11 min on 16 vCPUs (AMD EPYC)."]}}